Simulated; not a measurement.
{"formula": "Li3VS4", "space_group": "P-43m", "property": "Bader charges", "method": {"name": "r²SCAN+rVV10, with Bader's analysis of the density", "program": "our DFT code", "known_error": "In our tests on over 100 crystals, our DFT code's and VASP's mean charges of an element differed by 0.01 e in the median, and by about 0.3 e at most, in perchlorates, where our DFT code's match a calculation with all the electrons."}, "notes": ["A Bader charge is not an oxidation state: in a salt it's usually smaller, and in an alloy it also counts how the atoms share the space.", "Our own script averages the atoms' charges, and gives any maximum of the density on a bond between two like atoms of a non-metal or metalloid to those atoms.", "The remaining notes are on the crystal's structure and ground state.", "The gap in r²SCAN+rVV10 is typically 20 to 30% too narrow, by our tests."], "values": {"mean_charges_e": {"Li": 0.88, "V": 1.59, "S": -1.06}, "mean_basin_volumes_Å3": {"Li": 3.7, "V": 9.6, "S": 40.7}}, "structure": {"cell": {"a": 5.87}, "sites": [["Li", "3c", 0, 0.5, 0.5], ["V", "1b", 0.5, 0.5, 0.5], ["S", "4e", 0.2888, 0.2888, 0.2888]], "relaxed_in": "r²SCAN+rVV10", "starting_structure": "a calculated one from the Materials Project"}, "ground_state": {"method": "r²SCAN+rVV10", "program": "our DFT code", "energy_above_hull_meV_per_atom": 33, "magnetic_order": "none"}, "notes_on_the_results": {"notes": ["The basins leave out 9% of the cell, where the density is under 0.001 electrons per bohr³.", "The remaining notes are on the crystal's structure and ground state.", "Another structure of this formula, one from the Materials Project in space group Pmn2_1, lies 8 meV per atom below the crystal."]}, "run_times": {"this_property": ["Our DFT code, r²SCAN+rVV10 single point with Bader charges (8 atoms, 256 k-points): 23 s on 4 vCPUs (Intel Xeon)."]}}